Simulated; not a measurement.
{"formula": "KNa2TaS4", "space_group": "Pmn2_1", "property": "relaxed structure and formation energy", "method": {"name": "r²SCAN+rVV10", "program": "dft"}, "notes": ["The values with spin–orbit coupling rest on a further run, with no atom moved. All the others leave it out.", "The hull is built from a list of measured and predicted phases of these elements, in the same method. Most of those were relaxed by a learned potential and then loosely by DFT, which in a few left the potential's cell as it was.", "In our tests the cohesive energies of 22 transition metals missed by 0.4 eV per atom on average, and a compound carries its elements' errors in proportion.", "A label such as S1 counts that element's sites, in the structure's order.", "The formation energy is relative to bcc K, bcc Na, bcc Ta and orthorhombic S₈.", "Our list of phases has no other structure of this formula, so none was compared.", "The gap in r²SCAN+rVV10 is typically 20 to 30% too narrow, by our tests."], "values": {"formation_energy_eV_per_atom": -1.362, "energy_above_hull_meV_per_atom": 24, "cohesive_energy_eV_per_atom": 4.34, "band_gap_eV": 3.03, "gap_is_direct": false, "least_direct_gap_eV": 3.12, "density_g_per_cm3": 3.2, "volume_Å3_per_atom": 25.56, "magnetic_order": "none", "formation_energy_with_spin_orbit_eV_per_atom": -1.361, "band_gap_with_spin_orbit_eV": 3.0, "least_direct_gap_with_spin_orbit_eV": 3.08, "dimensions_of_bonding": 3, "is_polar": true, "nearest_neighbours_Å": {"Ta–S": 2.27, "Na–S": 2.71, "K–S": 3.1}, "neighbours": {"K": "6 S at 3.10 to 3.33 Å [KS₆ octahedron, angles 69 to 112°]", "Na": "6 S at 2.71 to 3.59 Å", "Ta": "4 S (2 at 2.27 and 2 at 2.30 Å) [TaS₄ tetrahedron, angles 104 to 123°]", "S1": "1 Ta at 2.27 Å, 2 Na at 2.71 Å and 2 K at 3.10 and 3.15 Å", "S2": "1 Ta at 2.27 Å, 2 Na at 2.71 Å and 2 K at 3.19 and 3.21 Å", "S3": "1 Ta at 2.30 Å, 4 Na at 2.92 to 3.59 Å and 1 K at 3.33 Å"}, "shortest_distances_of_other_pairs_Å": {"Na–Ta": 3.68, "K–Na": 3.81}, "lowest_mixture_of_other_formulas": [{"formula": "Na3TaS4", "space_group": "Fdd2", "share_of_atoms": 0.667, "formation_energy_eV_per_atom": -1.339, "structure_is_from": "the Materials Project"}, {"formula": "K3TaS4", "space_group": "Pnma", "share_of_atoms": 0.333, "formation_energy_eV_per_atom": -1.481, "structure_is_from": "the Materials Project"}], "energy_above_that_mixture_meV_per_atom": 24}, "structure": {"cell": {"a": 10.663, "b": 6.369, "c": 6.021}, "sites": [["K", "2a", 0, 0.1822, 0], ["Na", "4b", 0.2504, 0.2462, 0.5183], ["Ta", "2a", 0, 0.6626, 0.4302], ["S", "2a", 0, 0.3134, 0.5051], ["S", "2a", 0, 0.6804, 0.0545], ["S", "4b", 0.189, 0.7997, 0.541]], "relaxed_in": "r²SCAN+rVV10", "before_relaxation": {"source": "a calculated one from the Alexandria database", "space_group": "Pmn2_1", "cell": {"a": 10.429, "b": 6.742, "c": 6.557}, "sites": [["K", "2a", 0, 0.2421, 0], ["Na", "4b", 0.249, 0.2175, 0.4853], ["Ta", "2a", 0, 0.6833, 0.4416], ["S", "2a", 0, 0.3491, 0.5068], ["S", "2a", 0, 0.724, 0.0951], ["S", "4b", 0.1873, 0.8154, 0.5644]]}}, "notes_on_the_results": {"notes": ["DFT reaches this structure both by itself and after a learned potential has taken the relaxation's first steps. No distortion of lower symmetry was looked for, except any that an order of spins or orbitals brings, so the crystal may be unstable against one.", "Through its 6 S, Na shares edges with 4 Na and 2 Ta, and corners with 6 Na (Na–S–Na 153 to 161°) and 2 Ta. Through its 4 S, Ta shares edges with 4 Na, and corners with 4 Na. That count leaves out K.", "No moments survive from a start with parallel spins.", "The band gap is indirect, from a point near k = (0, 0, 0.44) to the zone-boundary point k = (0.5, 0.5, 0.5). The least direct gap lies at the zone-boundary point k = (0.5, 0.5, 0.5). Here k is in the reciprocal axes of the conventional cell."], "on_the_method": {"known_error": "On compounds with a large volume per atom in our tests, it missed measured formation enthalpies by 0.06 eV per atom and volumes by 1.7% on average. Its competing phases and elements may have used any of our builds. Put on one zero, their energies agreed within 0.13 meV per atom in nine of ten, but about one magnetic run in fifty ended in another state."}}, "run_times": {"relaxation_and_ground_state": ["The learned potential PET-MAD, first guess at the structure, which DFT may not use (16 atoms): 9 s on 4 vCPUs (AMD EPYC).", "r²SCAN+rVV10 single point, 4 runs (16 atoms): from 12 s (18 k-points) to 32 s (90 k-points) on 4 vCPUs (Intel Xeon), summing to 1.8 min.", "r²SCAN+rVV10 relaxation, 2 runs (16 atoms): 9 s (18 k-points, 7 steps) and 10 s (24 k-points, 8 steps) on 16 vCPUs.", "r²SCAN+rVV10 relaxation (16 atoms, 18 k-points, 2 steps): 15 s on 4 vCPUs (Intel Xeon).", "r²SCAN+rVV10 single point with band energies, 2 runs (16 atoms, 24 k-points): 9 s (bands at 29 k-points) and 20 s (bands at 55 k-points) on 16 vCPUs (Intel Xeon).", "r²SCAN+rVV10 single point with band energies (16 atoms, 24 k-points, bands at 7 k-points): 12 s on 4 vCPUs (Intel Xeon).", "r²SCAN+rVV10+SOC single point with band energies (16 atoms, 18 k-points, bands at 14 k-points): 13 s on 16 vCPUs (Intel Xeon).", "Together these used 26 vCPU-minutes."]}}